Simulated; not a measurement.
{"formula": "MnRh6Ir", "space_group": "P4/mmm", "property": "altermagnetism and spin splitting", "method": {"name": "r²SCAN", "program": "dft", "known_error": "Its classing of a given order agreed with a second analysis for all 137 antiferromagnets in our tests, so it is as sure as the calculated order and structure."}, "notes": ["The values leave out spin–orbit coupling.", "The remaining notes are on the crystal's structure and ground state.", "r²SCAN can give a metal moments that are too large, or that the real one lacks, and can choose the wrong order."], "structure": {"cell": {"a": 5.379, "c": 3.814}, "sites": [["Mn", "1a", 0, 0, 0], ["Rh", "2f", 0, 0.5, 0], ["Rh", "4k", 0.2517, 0.2517, 0.5], ["Ir", "1c", 0.5, 0.5, 0]], "relaxed_in": "r²SCAN", "starting_structure": "a calculated one from the Alexandria database"}, "values": {"is_altermagnet": false, "largest_spin_moment_within_a_sphere_μB": 3.8}, "ground_state": {"method": "r²SCAN", "program": "dft", "energy_above_hull_meV_per_atom": 10, "magnetic_order": "antiferromagnetic"}, "notes_on_the_results": {"notes": ["In the calculated order, spins are parallel out to 3.81 Å, and opposed in half of the Mn–Mn pairs at 5.38 Å and in half at 6.59 Å. The real crystal's pattern can be another.", "It isn't an altermagnet, since a translation takes one spin's atoms to the other's, which makes the two spins' bands the same at every k-point. None of the orders that were searched is one."]}}